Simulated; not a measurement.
{"formula": "C7H7BrN2O", "space_group": "P2_1", "property": "band gap under pressure", "method": {"name": "r²SCAN+rVV10, from cells of slightly less and more volume with the shape and atoms relaxed, at 0 K", "program": "dft", "known_error": "In our tests of r²SCAN on nine mostly stiff crystals without moments, the gap's dE/d ln V was on average 1.0 eV from the measured one and its dE/dP 7 meV per GPa, though a soft crystal's error per GPa can be many times that."}, "notes": ["Its molecules, chains or layers are only weakly bound to one another, so the modulus, and any slope per GPa, is rough.", "The remaining notes are on the crystal's structure and ground state.", "In a crystal of molecules, the gap in r²SCAN+rVV10 was typically 35 to 45% narrower than by G₀W₀ in our tests."], "values": {"gap_slope_with_pressure_meV_per_GPa": -142, "gap_slope_with_log_volume_eV": 2.0, "least_direct_gap_slope_with_log_volume_eV": 1.18, "hydrostatic_bulk_modulus_GPa": 14.1}, "structure": {"cell": {"a": 4.577, "b": 5.312, "c": 15.518, "beta": 96.89}, "sites": [["C", "2a", -0.001, 0, 0.2569], ["C", "2a", 0.0784, 0.8376, 0.1936], ["C", "2a", 0.1482, 0.9889, 0.3401], ["C", "2a", 0.2214, 0.3655, 0.0922], ["C", "2a", 0.3041, 0.6633, 0.2141], ["C", "2a", 0.3737, 0.8177, 0.3617], ["C", "2a", 0.4499, 0.6543, 0.2983], ["H", "2a", -0.0326, 0.8499, 0.128], ["H", "2a", 0.1776, 0.6339, 0.7589], ["H", "2a", 0.2355, 0.0995, 0.9985], ["H", "2a", 0.3793, 0.9734, 0.8472], ["H", "2a", 0.3752, 0.0187, 0.6854], ["H", "2a", 0.4196, 0.7073, 0.954], ["H", "2a", 0.4877, 0.8094, 0.4269], ["O", "2a", 0.0533, 0.8766, 0.9129], ["N", "2a", 0.358, 0.2194, 0.0389], ["N", "2a", 0.4003, 0.5019, 0.1513], ["Br", "2a", 0.0425, 0.2144, 0.4264]], "relaxed_in": "r²SCAN+rVV10", "starting_structure": "a measured one from the Crystallography Open Database"}, "ground_state": {"method": "r²SCAN+rVV10", "program": "dft", "energy_above_hull_meV_per_atom": 225, "band_gap_eV": 3.8, "magnetic_order": "none"}, "notes_on_the_results": {"notes": ["With 2% less and more volume (steps of 0.02 in ln V), and the shape and atoms relaxed, the pressure changes by +0.30 and −0.26 GPa, which is a bulk modulus of 14.1 GPa. Each 1% of volume changes a by 0.17%, b by 0.41% and c by 0.42%, and the angles too.", "The r²SCAN+rVV10 gap changes by −41 meV when squeezed and by +39 meV when stretched, so dE/d ln V is 2.00 eV and dE/dP is −142.0 meV per GPa.", "The least direct gap changes by −24 meV when squeezed and by +23 meV when stretched, so its dE/d ln V is 1.18 eV and its dE/dP is −83.6 meV per GPa."]}, "run_times": {"this_property": ["r²SCAN+rVV10 relaxation in a fixed cell, 9 runs (36 atoms, 112 k-points): from 13 s (2 steps) to 5.5 min (8 steps) on 16 vCPUs, summing to 9.8 min.", "r²SCAN+rVV10 single point with band energies, 3 runs (36 atoms, 24 k-points, bands at 54 k-points): 8 to 16 s each on 16 vCPUs, summing to 32 s.", "Together these used 2.7 vCPU-hours."]}}